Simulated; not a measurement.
{"formula": "Os", "space_group": "P6_3/mmc", "property": "the elastic constants, and the bulk, shear and Young's moduli", "method": {"name": "small strains, starting from the crystal as relaxed in MS2", "program": "VASP 6.6.1", "run_in": "MS2", "as_run": ["VASP strained the relaxed crystal, in MS2."], "in_general": "The cell is strained slightly along each independent direction, its atoms are relaxed, and the elastic constants are read from the stresses, in the ground state's own method and magnetic order. The moduli are Hill's means for a dense polycrystal at 0 K. They say how a perfect crystal gives at first, and nothing of when it yields or breaks. Our DFT code, VASP or ABINIT gives the forces and stresses, and our own scripts fit the constants to them. Outside our DFT code they also relax the atoms, and they correct VASP's stress for its cutoff."}, "notes": ["VASP strained the relaxed crystal, in MS2."], "values": {"bulk_modulus_in_GPa": 448, "shear_modulus_in_GPa": 292, "Young's_modulus_in_GPa": 719}, "structure": {"cell": {"a": 2.722, "c": 4.299}, "sites": [["Os", "2c", "1/3", "2/3", 0.25]], "relaxed_in": "MS2", "starting_structure": "a measured one from the Crystallography Open Database"}, "notes_on_the_results": {"notes": ["Elastic constants in GPa (atoms relaxed under strains of about 2%, x along a and y in the plane of a and b): C₁₁ = 820, C₁₂ = 251, C₁₃ = 244, C₃₃ = 920, C₄₄ = 285.", "A polycrystal, by Hill's mean: bulk modulus 448 GPa, shear modulus 292 GPa, Young's modulus 719 GPa, Poisson's ratio 0.23."]}, "run_times": {"this_calculation": ["The learned potential PET-OMat, finite-difference Hessian to precondition DFT's relaxation, 4 runs (2 atoms): 1 to 11 s each on 4 vCPUs (AMD EPYC), summing to 24 s.", "VASP, MS2 relaxation in a fixed cell for the elastic constants, 2 runs (2 atoms, 17,100 k-points, 1 step): 59 to 61 s each on 16 vCPUs (Intel Xeon).", "VASP, MS2 relaxation in a fixed cell for the elastic constants, 2 runs (2 atoms, 17,100 k-points, 2 steps): 6.0 to 6.7 min each on 32 vCPUs (AMD EPYC).", "Together these used 7.4 vCPU-hours."]}}